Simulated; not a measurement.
{"formula": "Ag7Nb(SO4)6", "space_group": "R-3", "property": "band gap under pressure", "method": {"name": "r²SCAN, from cells of slightly less and more volume with the shape and atoms relaxed, at 0 K", "program": "dft", "known_error": "In our tests of r²SCAN on nine mostly stiff crystals without moments, the gap's dE/d ln V was on average 1.0 eV from the measured one and its dE/dP 7 meV per GPa, though a soft crystal's error per GPa can be many times that."}, "notes": ["The remaining notes are on the crystal's structure and ground state.", "r²SCAN puts Cu's and Ag's filled d levels too high, so such a compound's gap is typically 0.8 to 1.5 eV too narrow, and can close."], "structure": {"cell": {"a": 14.078, "c": 9.073}, "sites": [["Ag", "3a", 0, 0, 0], ["Ag", "18f", 0.0558, 0.4509, 0.7882], ["Nb", "3b", 0, 0, 0.5], ["S", "18f", 0.0259, 0.1976, 0.7304], ["O", "18f", 0.014, 0.7296, 0.318], ["O", "18f", 0.0165, 0.8496, 0.1226], ["O", "18f", 0.0274, 0.9013, 0.377], ["O", "18f", 0.0878, 0.5655, 0.3866]], "relaxed_in": "r²SCAN", "starting_structure": "a guess, made by putting other elements into another crystal's structure, and relaxing or resizing it with learned potentials"}, "values": {"gap_slope_with_pressure_meV_per_GPa": -78.0, "gap_slope_with_log_volume_eV": 3.62, "least_direct_gap_slope_with_log_volume_eV": 3.65, "hydrostatic_bulk_modulus_GPa": 46.4}, "ground_state": {"method": "r²SCAN", "program": "dft", "energy_above_hull_meV_per_atom": 0, "band_gap_eV": 1.88, "magnetic_order": "none"}, "notes_on_the_results": {"notes": ["With 2% less and more volume (steps of 0.02 in ln V), and the shape and atoms relaxed, the pressure changes by +0.98 and −0.88 GPa, which is a bulk modulus of 46.4 GPa. Each 1% of volume changes a by 0.22% and c by 0.56%.", "The r²SCAN gap changes by −72 meV when squeezed and by +73 meV when stretched, so dE/d ln V is 3.62 eV and dE/dP is −78.0 meV per GPa.", "The least direct gap changes by −72 meV when squeezed and by +74 meV when stretched, so its dE/d ln V is 3.65 eV and its dE/dP is −78.7 meV per GPa."]}, "run_times": {"this_property": ["r²SCAN relaxation in a fixed cell, 7 runs (38 atoms, 100 k-points): from 12 s (2 steps) to 78 s (7 steps) on 16 vCPUs, summing to 4.1 min.", "r²SCAN single point with band energies, 3 runs (38 atoms, 3×3×3 k-mesh, bands at 12 k-points): 6 s each on 16 vCPUs (AMD EPYC), summing to 18 s.", "Together these used 70 vCPU-minutes."]}}